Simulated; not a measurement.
{"formula": "C7H7NO3", "space_group": "P-1", "property": "relaxed structure and formation energy", "method": {"name": "r²SCAN+rVV10", "program": "dft", "known_error": "On molecular and organic crystals with hydrogen in our tests, none with a Hubbard U, it put 14 formation energies 0.1 eV per atom below their measured enthalpies, and made volumes 5% too small, on average. Its competing phases and elements may have used any of our builds. Put on one zero, their energies agreed within 0.13 meV per atom in nine of ten, but about one magnetic run in fifty ended in another state."}, "notes": ["A learned potential took the relaxation's first steps, and DFT finished it. No distortion of lower symmetry was looked for, except any that an order of spins or orbitals brings, so the crystal may be unstable against one.", "The hull is built from a list of measured and predicted phases of these elements, in the same method. Most of those were relaxed by a learned potential and then loosely by DFT, which in a few left the potential's cell as it was.", "The formation energy leaves out zero-point energy, which matters with so much hydrogen.", "The cohesive energy is relative to free atoms, and not to free molecules.", "An organic compound can lie far above the hull and still keep, since its bonds change only over high barriers.", "The groups are judged by their atoms' distances, and leave out bonds to metals.", "A label such as C1 counts that element's sites, in the structure's order.", "The formation energy is relative to graphite, H₂ molecules, O₂ molecules and N₂ molecules.", "Our list of phases has no other structure of this formula, so none was compared.", "In a crystal of molecules, the gap in r²SCAN+rVV10 was typically 35 to 45% narrower than by G₀W₀ in our tests."], "values": {"formation_energy_eV_per_atom": -0.194, "energy_above_hull_meV_per_atom": 388, "cohesive_energy_eV_per_atom": 4.84, "band_gap_eV": 2.18, "gap_is_direct": false, "least_direct_gap_eV": 2.39, "density_g_per_cm3": 1.62, "volume_Å3_per_atom": 8.74, "magnetic_order": "none", "covalent_groups_of_non_metals_per_formula_unit": {"C7H7NO3": 1}, "dimensions_of_bonding": 0, "is_polar": false, "nearest_neighbours_Å": {"H–O": 0.97, "C–H": 1.08, "O–N": 1.23, "C–C": 1.38}, "neighbours": {"C1, C2, C5 and C6": "1 H at 1.08 Å and 2 C at 1.38 to 1.40 Å (C–C–C 118 to 121°)", "C3": "2 C at 1.39 Å and 1 N at 1.44 Å", "C4": "3 C (2 at 1.40 and 1 at 1.50 Å)", "C7": "2 H at 1.10 Å (107° apart), 1 O at 1.41 Å and 1 C at 1.50 Å (O–C–C 110°)", "H1, H2, H3, H4, H5 and H6": "1 C at 1.08 to 1.10 Å", "H7": "1 O at 0.97 Å, facing 1 O at 1.85 Å (O–H···O 170°)", "O1 and O2": "1 N at 1.23 to 1.24 Å", "O3": "1 H at 0.97 Å and 1 C at 1.41 Å", "N": "2 O at 1.23 and 1.24 Å (122° apart) and 1 C at 1.44 Å"}, "lowest_mixture_of_other_formulas": [{"formula": "(NH4)2CO3·H2O", "space_group": "Pnma", "share_of_atoms": 0.472, "formation_energy_eV_per_atom": -0.855, "structure_is_from": "OQMD"}, {"formula": "C", "share_of_atoms": 0.361}, {"formula": "H2O", "space_group": "R-3", "share_of_atoms": 0.167, "formation_energy_eV_per_atom": -1.067, "structure_is_from": "the Materials Project"}], "energy_above_that_mixture_meV_per_atom": 388}, "measured": ["Measured at 150 K: a = 6.222 Å, b = 7.410 Å, c = 7.783 Å, α = 110.87°, β = 93.67° and γ = 90.75° (Acta Crystallographica E, 2012; COD 2235623). The relaxed volume is 5.9% smaller. In the measured cell, the relaxed fractional coordinates put every atom but H within 0.07 Å of its measured place, and every H within 0.20 Å. A measured place of H is often rough, above all where it was found with X-rays, which hardly see H and put it too near the atom that it is bonded to.", "Measured: volume 9.29 Å³/atom (150 K, diffraction).", "Measured: volume 9.92 Å³/atom (150 K, diffraction)."], "structure": {"cell": {"a": 6.127, "b": 7.178, "c": 7.694, "alpha": 111.05, "beta": 93.26, "gamma": 92.07}, "sites": [["C", "2i", 0.0645, 0.1641, 0.2921], ["C", "2i", 0.0766, 0.6753, 0.3491], ["C", "2i", 0.1273, 0.2445, 0.6195], ["C", "2i", 0.1412, 0.756, 0.6808], ["C", "2i", 0.2004, 0.1631, 0.4411], ["C", "2i", 0.2106, 0.6764, 0.5004], ["C", "2i", 0.2826, 0.7577, 0.8468], ["H", "2i", 0.1201, 0.1057, 0.1523], ["H", "2i", 0.1281, 0.6131, 0.2086], ["H", "2i", 0.1809, 0.7117, 0.9395], ["H", "2i", 0.3596, 0.1018, 0.4214], ["H", "2i", 0.3445, 0.9131, 0.9265], ["H", "2i", 0.368, 0.6117, 0.4776], ["H", "2i", 0.4362, 0.3411, 0.1048], ["O", "2i", 0.2007, 0.3183, 0.9349], ["O", "2i", 0.4463, 0.1724, 0.7503], ["O", "2i", 0.4568, 0.6322, 0.7893], ["N", "2i", 0.2675, 0.245, 0.7763]], "relaxed_in": "r²SCAN+rVV10", "before_relaxation": {"source": "a measured one from the Crystallography Open Database", "space_group": "P-1", "cell": {"a": 6.222, "b": 7.41, "c": 7.783, "alpha": 110.87, "beta": 93.67, "gamma": 90.75}, "sites": [["C", "2i", 0.0626, 0.1663, 0.2962], ["C", "2i", 0.0764, 0.6761, 0.3501], ["C", "2i", 0.1236, 0.2435, 0.6188], ["C", "2i", 0.14, 0.7543, 0.6782], ["C", "2i", 0.1971, 0.1635, 0.4438], ["C", "2i", 0.2088, 0.6756, 0.5002], ["C", "2i", 0.2812, 0.757, 0.8437], ["H", "2i", 0.1093, 0.113, 0.1751], ["H", "2i", 0.1219, 0.6224, 0.2286], ["H", "2i", 0.1936, 0.7208, 0.929], ["H", "2i", 0.3348, 0.1088, 0.426], ["H", "2i", 0.3438, 0.8891, 0.9099], ["H", "2i", 0.3469, 0.6216, 0.4818], ["H", "2i", 0.459, 0.352, 0.125], ["O", "2i", 0.1973, 0.313, 0.9319], ["O", "2i", 0.4409, 0.1714, 0.7503], ["O", "2i", 0.4484, 0.6264, 0.7883], ["N", "2i", 0.264, 0.2425, 0.7764]]}}, "notes_on_the_results": {"notes": ["Its volume ends 6% smaller than in the measured structure from which it began. The calculation leaves out thermal and zero-point expansion.", "The strongest bonds, judged by their lengths, form separate C₇H₇O₃N groups, and the shortest contact between those is H–O at 1.85 Å. Between atoms other than H it is O–O at 2.82 Å.", "No moments survive from a start with parallel spins.", "The band gap is indirect, from the zone-boundary point k = (0, 0, 0.5) to a point near k = (0.45, 0.19, −0.54). The least direct gap lies at a point near k = (0.28, 0.05, −0.45). Here k is in the reciprocal axes of the conventional cell."]}, "run_times": {"relaxation_and_ground_state": ["The learned potential PET-MAD, first guess at the structure, which DFT may not use (36 atoms): 20 s on 4 vCPUs (AMD EPYC).", "r²SCAN+rVV10 single point (36 atoms, 36 k-points, spin-polarised): 9 s on 16 vCPUs (AMD EPYC).", "r²SCAN+rVV10 relaxation, 3 runs (36 atoms): from 6 s (36 k-points, 2 steps) to 23 s (36 k-points, 14 steps) on 16 vCPUs (AMD EPYC), summing to 45 s.", "r²SCAN+rVV10 single point with band energies, 3 runs (36 atoms, 36 k-points): from 7 s (bands at 30 k-points) to 10 s (bands at 141 k-points) on 16 vCPUs (AMD EPYC), summing to 26 s.", "Together these used 23 vCPU-minutes."]}}